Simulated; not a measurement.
{"formula": "C9H11AlO2S", "space_group": "P-1", "property": "spin–orbit splittings at the band edges", "method": {"name": "r²SCAN with spin–orbit coupling", "program": "dft", "known_error": "In our tests on 11 semiconductors with no atom heavier than tellurium, r²SCAN's split-off energies were typically 5% under the measured ones (in Carrier and Wei, arXiv:cond-mat/0403409), while its gaps are usually too narrow, and its spin splittings have had only one test against measurement (Sakano et al., arXiv:1205.3005)."}, "notes": ["The bands, and so the gap, were made self-consistent with spin–orbit coupling, with no atom moved.", "The crystal has an inversion, which with time reversal keeps every level twofold, so no band's spins are split.", "The remaining notes are on the crystal's structure and ground state.", "In a crystal of molecules, the gap in r²SCAN+rVV10 was typically 35 to 45% narrower than by G₀W₀ in our tests."], "structure": {"cell": {"a": 7.187, "b": 7.716, "c": 9.562, "alpha": 98.09, "beta": 90.55, "gamma": 109.2}, "sites": [["Al", "2i", 0.211, 0.1127, 0.3603], ["H", "2i", 0.005, -0.0153, 0.1212], ["H", "2i", 0.0307, 0.6956, 0.0561], ["H", "2i", 0.0725, 0.2273, 0.1567], ["H", "2i", 0.1222, 0.9113, 0.7551], ["H", "2i", 0.319, 0.8094, 0.9136], ["H", "2i", 0.3937, 0.5679, 0.3574], ["H", "2i", 0.3196, 0.3255, 0.7884], ["H", "2i", 0.3554, 0.2016, 1.009], ["H", "2i", 0.4334, 0.8289, 0.5509], ["H", "2i", 0.4326, 0.6926, 0.6844], ["H", "2i", 0.4743, 0.9326, 0.7288], ["C", "2i", 0.0202, 0.257, 0.5782], ["C", "2i", 0.0239, 0.1012, 0.2059], ["C", "2i", 0.1742, 0.6943, 0.0906], ["C", "2i", 0.1958, 0.6279, 0.2159], ["C", "2i", 0.3362, 0.757, 0.0105], ["C", "2i", 0.3781, 0.6204, 0.2602], ["C", "2i", 0.4943, 0.1721, 0.3481], ["C", "2i", 0.461, 0.3182, 0.8216], ["C", "2i", 0.5185, 0.7504, 0.0542], ["O", "2i", 0.1214, 0.8931, 0.4297], ["O", "2i", 0.1733, 0.2787, 0.5087], ["S", "2i", 0.0159, 0.4586, 0.6874]], "relaxed_in": "r²SCAN+rVV10", "starting_structure": "a measured one from the Crystallography Open Database"}, "values": {"r²SCAN_gap_without_the_coupling_eV": 4.0, "r²SCAN_gap_with_the_coupling_eV": 4.0, "valence_top_at": "Γ", "conduction_bottom_at": "Γ", "valence_spin_splitting_meV": 0, "valence_spin_splitting_coefficient_α_eV_Å": 0, "conduction_spin_splitting_meV": 0, "conduction_spin_splitting_coefficient_α_eV_Å": 0}, "ground_state": {"method": "r²SCAN+rVV10", "program": "dft", "energy_above_hull_meV_per_atom": 262, "magnetic_order": "none"}, "notes_on_the_results": {"notes": ["Without the coupling, neither edge is a threefold level that lies clear of the other bands, so no split-off energy is given.", "The remaining notes are on the crystal's structure and ground state.", "Its volume ends 7% smaller than in the measured structure from which it began. The calculation leaves out thermal and zero-point expansion."]}, "run_times": {"this_property": ["r²SCAN single point, 2 runs (48 atoms): 7 s (24 k-points) and 13 s (80 k-points) on 16 vCPUs (AMD EPYC).", "r²SCAN single point with band energies, 2 runs (48 atoms, 24 k-points): 9 s (bands at 7 k-points) and 14 s (bands at 106 k-points) on 16 vCPUs (AMD EPYC).", "r²SCAN+SOC single point with band energies (48 atoms, 24 k-points, with a search for the band edges over many further k-points): 19 s on 16 vCPUs (AMD EPYC).", "Together these used 17 vCPU-minutes."]}}